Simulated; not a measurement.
{"formula": "AgAsSe2", "space_group": "R-3", "property": "band gap", "method": {"name": "HSE06, without phonons or spin–orbit coupling, but for the values that name the coupling", "program": "dft", "known_error": "In our tests on 80 compounds of Cu or Ag, HSE06 missed the measured gap by 0.35 eV on average, and was usually too narrow."}, "notes": ["HSE06's band edges were sought on its k-mesh, at points where the ground state's bands lie at or near their edges, and where its own levels pointed to a narrower gap. So a place that symmetry doesn't fix is usually taken from those bands, and is only rough.", "Coordinates of k are in the reciprocal axes of the conventional cell."], "values": {"band_gap_eV": 1.66, "gap_type": "indirect", "valence_top_at": "near k = (0.8, −0.47, 0.07)", "conduction_bottom_at": "near k = (0.97, −0.03, 0.07)", "least_direct_gap_eV": 1.77, "least_direct_gap_at": "near k = (0.07, 0.9, 0.01)", "band_gap_with_spin_orbit_eV": 1.63}, "measured": ["Measured on AgAsSe2 (rocksalt (B1), Fm-3m): band gap 0.9 eV."], "structure": {"cell": {"a": 14.504, "c": 9.435}, "sites": [["Ag", "18f", -0.0002, 0.4159, 0.3249], ["As", "18f", 0.0458, 0.1638, 0.3093], ["Se", "18f", 0.0199, 0.4394, 0.829], ["Se", "18f", 0.0441, 0.1625, 0.8199]], "relaxed_in": "r²SCAN+rVV10", "starting_structure": "a calculated one from the Alexandria database"}, "ground_state": {"method": "r²SCAN+rVV10", "program": "dft", "energy_above_hull_meV_per_atom": 0, "band_gap_eV": 1.11, "magnetic_order": "none"}, "notes_on_the_results": {"notes": ["At their nearest, the two edges' k-points lie 0.24 Å⁻¹ apart.", "The gap with spin–orbit coupling is HSE06's, less the 0.03 eV that the coupling takes from the gap in r²SCAN on this structure."]}, "run_times": {"this_property": ["HSE06 single point with band energies (24 atoms, 3×3×3 k-mesh, bands at 7 k-points): 2.0 min on 32 vCPUs (Intel Xeon).", "r²SCAN single point (24 atoms, 3×3×3 k-mesh): 18 s on 4 vCPUs (Intel Xeon).", "r²SCAN single point (24 atoms, 80 k-points): 17 s on 16 vCPUs (Intel Xeon).", "r²SCAN single point with band energies, 4 runs (24 atoms, 3×3×3 k-mesh): from 17 s (bands at 48 k-points) to 37 s (bands at 58 k-points) on 16 vCPUs (Intel Xeon), summing to 1.8 min.", "r²SCAN+SOC single point with band energies (24 atoms, 3×3×3 k-mesh, with a search for the band edges over many further k-points): 63 s on 16 vCPUs (Intel Xeon).", "Together these used 1.9 vCPU-hours.", "Of these, the runs added for a study of the band edges with spin–orbit coupling (methods run: r²SCAN, r²SCAN+SOC) used 51 vCPU-minutes.", "A calculation may also rest on runs that weren't added for it."]}}